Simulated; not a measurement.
{"material": "amorphous Ti₆₂Ta₃₈ oxide", "family": "optical oxide films and glasses", "design": {"base": "Ta", "second": "Ti", "second_percent": 62, "third": null, "third_percent": 0, "fourth": null, "fourth_percent": 0}, "nominal_atomic_percent": {"O": 68.65, "Ta": 11.91, "Ti": 19.44}, "method": "One cell of this glass, which learned potentials quenched from the melt and DFT then relaxed. One cell's values scatter about the glass's. Springs kept the hot anions from pairing. So fast a quench leaves more disorder than a real glass has, and the composition may really crystallise or unmix. VASP then calculated the cells in r²SCAN+rVV10 at one k-point, without spin. A cell counts as relaxed if no force is over 0.15 eV/Å. A learned potential proposes how the ions follow a strain or a field, and directions in which it slides are pinned. That can leave one cell's modulus a fifth too high. The moduli are Voigt's averages, an upper bound. Neighbours are counted within 1.32 times the cation's usual distance to its three nearest anions, and their means are over the cations. The mean bond length averages each kind of bond's median. The formation energy is from the elements' crystals and molecules, whose runs had their own cutoff and k-meshes, with no correction. The electrons' responses are plain r²SCAN's. The spectrum is of independent electrons on a finer mesh, with the empty bands raised by HSE06's shift. Tauc's line is fitted where α is 30,000 to 200,000 per cm, and no gap is given where it ends well below the cells' lowest transitions. The index is at 633 nm, from ε∞ in a finite field, with that spectrum's dispersion.", "check_against_measurements": {"summary": "Against measurements on dense films and bulk glasses of oxides and oxynitrides, this method's mean error, and its root-mean-square error in a change, were: density 1% low and 5% (45 cases); Young's modulus 18% low and 21% (29 cases); index 1% high and 3% (34 cases); dielectric constant κ 3% low and 37% (76 cases); Tauc gap 13% low and 23% (31 cases, and 1 with no value). Over amorphous materials of all sorts, they were 1% high and 2% for 50 bond lengths, and 1% high and 13% for 53 coordination numbers. No formation energy or thermal conductivity was compared.", "properties": {"density": {"bar": "met", "least_change_taken_as_resolved": "12%"}, "Young's modulus": {"bar": "missed, with an error in a change of 21% (23% among films), against a bar of 11% and 64% for predicting no change", "least_change_taken_as_resolved": "26%"}, "refractive index": {"bar": "missed, with an error in a change of 4.1% among films, against a bar of 3.5% and 19% for predicting no change", "least_change_taken_as_resolved": "7%"}, "dielectric constant κ": {"bar": "missed, with an error in a change of 37% (45% among films), against a bar of 15% and 90% for predicting no change", "least_change_taken_as_resolved": "57%"}, "Tauc gap": {"bar": "missed, with an error in a change of 23%, against a bar of 9% and 39% for predicting no change", "least_change_taken_as_resolved": "26%"}, "mean bond length": {"bar": "missed, with an error in a change of 2.7% among films, against a bar of 2% and 22% for predicting no change", "least_change_taken_as_resolved": "4%"}, "mean coordination number": {"bar": "missed, with an error in a change of 13% (15% among films), against a bar of 10% and 69% for predicting no change", "least_change_taken_as_resolved": "17%"}}}, "atoms_in_the_cell": {"O": 70, "Ta": 12, "Ti": 20}, "density_g_per_cm3": 5.631, "youngs_modulus_gpa": 87.166, "mean_coordination": 5.5, "mean_bond_length_angstrom": 1.937, "formation_energy_ev_per_atom": -3.175, "static_dielectric_constant": 25.238, "refractive_index": 2.29, "tauc_gap_ev": 4.18, "bulk_modulus_gpa": 76.153, "shear_modulus_gpa": 33.289, "electronic_dielectric_constant": 4.969, "hse06_gap_between_levels_at_gamma_ev": 4.14, "failures": [], "structure_from_the_learned_potential": {"cubic_cell_side_angstrom": 10.738, "positions_angstrom": {"O": [[1.848, 8.032, 2.955], [8.969, 3.478, 3.991], [2.568, 3.061, 9.388], [1.161, 5.193, 1.929], [7.512, 7.924, 6.952], [5.883, 6.879, 1.443], [5.097, 6.976, 6.474], [5.151, 10.372, 8.775], [3.549, 8.537, 7.947], [0.962, 8.4, 8.92], [5.599, 4.524, 2.38], [10.194, 2.868, 1.577], [8.761, 9.061, 8.906], [8.586, 5.312, 2.345], [9.454, 5.98, 8.459], [7.777, 3.291, 6.788], [0.562, 1.148, 10.563], [9.944, 1.573, 5.671], [7.418, 2.893, 1.444], [7.446, 9.273, 1.326], [9.671, 2.061, 8.491], [6.548, 2.764, 4.189], [2.169, 8.849, 0.449], [5.884, 9.717, 6.406], [8.13, 7.235, 10.635], [9.314, 8.044, 2.655], [5.79, 0.29, 2.992], [7.593, 0.489, 4.898], [0.69, 0.523, 2.623], [8.028, 0.978, 10.302], [5.956, 2.184, 8.463], [3.942, 5.178, 4.285], [1.28, 1.906, 7.313], [10.113, 9.899, 0.315], [1.72, 9.536, 6.015], [0.174, 7.35, 6.464], [3.254, 3.73, 1.151], [0.071, 7.177, 0.639], [10.498, 4.062, 6.704], [3.373, 6.126, 2.127], [5.669, 4.614, 6.198], [9.701, 9.847, 6.058], [7.804, 3.733, 9.352], [2.815, 7.301, 5.583], [3.681, 2.455, 3.498], [7.072, 5.738, 7.95], [5.294, 1.398, 0.15], [4.852, 9.2, 0.522], [1.607, 5.08, 5.445], [2.701, 6.072, 10.448], [0.146, 3.92, 9.487], [6.753, 6.089, 4.091], [0.168, 10.668, 8.298], [5.492, 4.045, 10.157], [10.416, 5.885, 3.94], [1.252, 3.374, 3.609], [6.157, 7.794, 9.206], [2.32, 6.073, 7.676], [4.908, 1.376, 5.983], [1.615, 1.324, 5.038], [8.748, 0.576, 2.48], [2.604, 0.072, 9.455], [4.347, 4.846, 8.208], [8.653, 6.1, 5.571], [7.618, 8.734, 4.34], [7.745, 0.352, 7.485], [3.316, 10.468, 3.971], [3.055, 0.657, 1.449], [3.132, 3.501, 6.33], [4.544, 8.05, 3.742]], "Ta": [[1.863, 7.105, 1.196], [0.544, 0.284, 6.335], [8.295, 2.31, 5.287], [6.144, 4.069, 8.02], [9.021, 0.202, 8.88], [3.538, 5.409, 6.278], [1.834, 7.852, 7.336], [6.797, 2.477, 10.505], [7.423, 10.173, 3.037], [3.55, 4.416, 10.108], [4.002, 0.037, 0.009], [5.048, 6.358, 3.088]], "Ti": [[2.772, 4.332, 2.777], [5.288, 8.49, 7.689], [5.115, 1.57, 4.229], [6.322, 8.131, 0.299], [9.5, 4.049, 8.385], [2.378, 1.028, 3.219], [1.46, 3.165, 5.804], [7.923, 9.547, 6.01], [10.513, 4.229, 2.708], [7.2, 4.031, 2.844], [10.565, 5.755, 5.82], [2.864, 8.638, 4.297], [9.358, 8.245, 0.872], [8.195, 7.23, 8.714], [1.13, 9.845, 10.012], [5.784, 0.594, 7.432], [10.258, 1.028, 1.444], [0.844, 2.254, 9.128], [6.794, 6.217, 6.103], [8.718, 6.611, 3.659]]}}, "structure_relaxed_by_dft": {"cubic_cell_side_angstrom": 10.78, "positions_angstrom": {"O": [[1.865, 7.988, 2.887], [8.993, 3.487, 3.929], [2.545, 3.045, 9.438], [1.258, 5.166, 1.959], [7.618, 7.966, 6.962], [5.905, 6.852, 1.368], [5.084, 7.026, 6.572], [5.048, 10.403, 8.807], [3.471, 8.544, 8.036], [0.895, 8.458, 8.946], [5.708, 4.54, 2.502], [10.25, 2.861, 1.642], [8.829, 9.112, 9.023], [8.404, 5.397, 2.362], [9.477, 5.984, 8.476], [7.81, 3.325, 6.776], [0.572, 1.165, 10.713], [10.019, 1.592, 5.56], [7.435, 2.787, 1.322], [7.53, 9.235, 1.419], [9.715, 2.051, 8.399], [6.625, 2.77, 4.179], [2.284, 8.828, 0.387], [5.85, 9.717, 6.456], [8.206, 7.262, 10.668], [9.414, 7.974, 2.708], [5.791, 0.283, 3.005], [7.611, 0.529, 4.911], [0.683, 0.554, 2.764], [8.005, 0.92, 10.114], [5.898, 2.211, 8.412], [3.958, 5.284, 4.29], [1.338, 1.978, 7.375], [10.287, 9.854, 0.52], [1.563, 9.637, 6.189], [0.12, 7.362, 6.433], [3.37, 3.735, 1.125], [0.111, 7.135, 0.63], [10.564, 4.075, 6.728], [3.455, 6.126, 2.064], [5.725, 4.696, 6.186], [9.573, 10.15, 6.627], [7.828, 3.685, 9.316], [2.817, 7.422, 5.595], [3.733, 2.461, 3.485], [7.075, 5.797, 8.022], [5.234, 1.404, 0.091], [4.969, 9.256, 0.544], [1.617, 5.122, 5.421], [2.732, 6.034, 10.436], [0.083, 3.849, 9.568], [6.722, 6.469, 4.195], [0.263, 0.065, 8.483], [5.541, 4.039, 10.121], [10.4, 5.77, 3.937], [1.349, 3.325, 3.628], [6.21, 7.886, 9.239], [2.294, 6.136, 7.647], [4.865, 1.346, 5.931], [1.694, 1.37, 5.136], [8.756, 0.618, 2.469], [2.567, 0.1, 9.579], [4.355, 4.883, 8.205], [8.65, 6.015, 5.589], [7.806, 8.89, 4.403], [7.55, 0.414, 7.466], [3.241, 10.459, 4.042], [3.068, 0.598, 1.535], [3.206, 3.577, 6.332], [4.572, 8.11, 3.617]], "Ta": [[1.924, 7.087, 1.139], [0.547, 0.422, 6.46], [8.334, 2.339, 5.277], [6.181, 4.117, 8.017], [9.032, 0.158, 8.657], [3.554, 5.524, 6.284], [1.745, 7.938, 7.341], [6.793, 2.383, 10.411], [7.457, 10.245, 3.059], [3.591, 4.397, 10.075], [3.984, 10.769, 0.054], [5.132, 6.361, 3.048]], "Ti": [[2.892, 4.342, 2.731], [5.203, 8.536, 7.797], [5.176, 1.608, 4.207], [6.405, 8.157, 0.308], [9.537, 4.02, 8.408], [2.384, 1.034, 3.293], [1.548, 3.22, 5.836], [7.82, 9.647, 6.103], [10.713, 4.166, 2.793], [7.333, 3.896, 2.729], [10.596, 5.734, 5.825], [2.937, 8.615, 4.188], [9.457, 8.219, 0.932], [8.252, 7.252, 8.759], [1.101, 9.86, 10.113], [5.638, 0.611, 7.453], [10.331, 1.019, 1.517], [0.83, 2.183, 9.216], [6.82, 6.296, 6.133], [8.708, 6.594, 3.686]]}}, "run_times": ["melt and quench on the learned potential PET-MAD-S 1.6 (99 atoms): 8,583 s on 4 vCPUs (AMD EPYC).", "r²SCAN+rVV10 relaxation in VASP, 6 runs (99 to 102 atoms): 560 to 1,767 s each on 16 vCPUs (AMD EPYC).", "r²SCAN response to a field in VASP, 4 runs (99 to 102 atoms): 986 to 2,922 s each on 16 vCPUs (AMD EPYC, Intel Xeon).", "r²SCAN+rVV10 force constants in VASP, 4 runs (99 to 102 atoms): 623 to 1,098 s each on 16 vCPUs (AMD EPYC).", "r²SCAN+rVV10 elastic constants in VASP, 6 runs (99 to 102 atoms): 1,019 to 1,779 s each on 16 vCPUs (AMD EPYC, Intel Xeon).", "HSE06 levels in VASP, 4 runs (99 to 102 atoms): 227 to 350 s each on 16 vCPUs (AMD EPYC, Intel Xeon).", "r²SCAN optical spectrum in VASP, 4 runs (99 to 102 atoms): 631 to 939 s each on 16 vCPUs (AMD EPYC).", "melt and quench on the learned potential PET-MAD-S 1.6 (with VASP's single points, to correct its pressure), 5 runs (99 to 102 atoms): 3,516 to 11,050 s each on 4 vCPUs (AMD EPYC, Intel Xeon)."]}